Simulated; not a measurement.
{"formula": "Hf2MoNi", "space_group": "P4/mmm", "property": "Bader charges", "method": {"name": "r²SCAN, with Bader's analysis of the density", "program": "our DFT code", "known_error": "In our tests on over 100 crystals, our DFT code's and VASP's mean charges of an element differed by 0.01 e in the median, and by about 0.3 e at most, in perchlorates, where our DFT code's match a calculation with all the electrons."}, "notes": ["A Bader charge is not an oxidation state: in a salt it's usually smaller, and in an alloy it also counts how the atoms share the space.", "Our own script averages the atoms' charges, and gives any maximum of the density on a bond between two like atoms of a non-metal or metalloid to those atoms.", "Electrons between the atoms, as in an electride, count as an atom's unless the density has a maximum there.", "The values leave out spin–orbit coupling."], "values": {"mean_charges_e": {"Hf": 1.21, "Mo": -1.14, "Ni": -1.27}, "mean_basin_volumes_Å3": {"Hf": 14.6, "Mo": 20.7, "Ni": 18.1}}, "structure": {"cell": {"a": 3.271, "c": 6.359}, "sites": [["Hf", "2g", 0, 0, 0.2526], ["Mo", "1c", 0.5, 0.5, 0], ["Ni", "1d", 0.5, 0.5, 0.5]], "relaxed_in": "r²SCAN", "starting_structure": "a calculated one from the Alexandria database"}, "ground_state": {"method": "r²SCAN", "program": "our DFT code", "energy_above_hull_meV_per_atom": 80, "magnetic_order": "none"}, "run_times": {"this_property": ["Our DFT code, r²SCAN single point with Bader charges (4 atoms, 3,150 k-points): 30 s on 4 vCPUs (AMD EPYC)."]}}